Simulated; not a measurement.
{"formula": "Ca2HfO4", "space_group": "Pbam", "property": "point defect", "of": {"defect": "Li on Ca's site"}, "method": {"name": "r²SCAN supercell at one k-point, searched from several starting structures in PBEsol, corrected for its size, and set against HSE06's band edges", "program": "VASP 6.6.1, with our DFT code for the band edges and the permittivity, and pydefect 0.10.1 for the correction", "known_error": "Twenty-four acceptors' levels were 0.26 eV from measured ones on average, and mostly too deep, and localised holes were up to 0.8 eV too deep; formation energies were 0.5 eV off for Schottky and Frenkel pairs, nearly all in halides, and a like calculation of neutral oxygen vacancies was 0.8 eV off."}, "notes": ["Charges from +1 to −1 were calculated, in a supercell of 84 atoms whose images lie 11.3 Å apart. There, at one mean-value k-point, away from Γ, VASP relaxed ten defect structures with PBEsol, and then, with r²SCAN, the best at each charge that the defect held. A relaxation stops, often at its first step in the second functional, once it is predicted to gain under 4 meV more in the first or 8 meV in the second, and that gain is counted. One that runs out of steps may have up to 50 meV left. The size correction (after Kumagai and Oba) uses a static permittivity of 12 to 23 by axis.", "This Li has no valence electron left to give once the defect's charge is −1, so at +1 the further holes are on the host's atoms. Only the nearest neighbours are listed, so longer bonds may be left out. HSE06 often makes so wide a gap too narrow, by a few tenths of an eV or, in the widest, by over 2 eV, so levels may lie further from one edge or both than is given, and one just inside the true gap may be missed. The edges' error also passes into the formation energies of charged states, and of those with a shallow or localised carrier.", "The remaining notes are on the crystal's structure and ground state.", "The gap in r²SCAN is typically 20 to 30% too narrow, by our tests."], "caution": "Some of these results are doubtful; see the notes after them.", "values": {"host_band_gap_eV": 5.47, "stable_charges": [1, 0, -1], "transition_levels": [{"charges": "+1/0", "above_valence_band_eV": null, "below_conduction_band_eV": null}, {"charges": "0/-1", "above_valence_band_eV": 0.97, "below_conduction_band_eV": 4.5, "kind": "hole localised at the defect"}], "formation_energy_with_fermi_level_at_valence_band_top_eV": {"+1": 1.62, "0": 1.95, "-1": 2.92}, "formation_energy_with_fermi_level_in_mid_gap_eV": 0.19, "growth_for_these_energies": {"favours_the_defect": "most", "chemical_potentials_from_elements_at_0_K_eV": {"Li": -2.56, "Ca": -5.34}, "in_equilibrium_with": ["O₂ gas at 1000 K and 1 bar", "solid CaO from the Materials Project", "solid CaHfO₃ from the Materials Project", "solid Li₆Hf₂O₇ from the Materials Project"]}, "unpaired_electrons": {"+1": 0, "0": 1, "-1": 0}, "capture_of_a_carrier": {"charge_before": 0, "captures": "electron", "zero_phonon_line_eV": 4.5, "relaxation_energy_eV": 1.22, "mean_phonon_energy_meV": 49, "huang_rhys_factor": 25.0, "classical_barrier_to_nonradiative_capture_eV": 2.19, "emission_peak_if_radiative_eV": 3.27, "emission_width_at_300_K_eV": 0.67}}, "structure": {"cell": {"a": 5.709, "b": 9.847, "c": 3.263}, "sites": [["Ca", "4g", 0.0668, 0.3195, 0], ["Hf", "2b", 0, 0, 0.5], ["O", "4g", 0.2278, 0.0444, 0], ["O", "4h", 0.1378, 0.8065, 0.5]], "relaxed_in": "r²SCAN", "starting_structure": "a calculated one from the Materials Project"}, "ground_state": {"method": "r²SCAN", "program": "our DFT code", "energy_above_hull_meV_per_atom": 3, "magnetic_order": "none"}, "notes_on_the_results": {"notes": ["Aligned by the mean electrostatic potential, HSE06's valence-band top lies 0.73 eV below r²SCAN's, and its conduction-band bottom 0.34 eV above r²SCAN's, whose gap is 4.40 eV with the supercell's settings. These values leave out spin–orbit coupling, which hardly changes the ground state's gap. Unless it is said below, a deep level stays put while those edges move, so its depth changes by that edge's shift.", "The level (+1/0) isn't settled, since if the localised hole comes out too deep, it comes out too near the valence band. The crossing (+1/−1) doesn't depend on that, and lies 0.65 eV above the valence-band top. At the level (0/−1) the hole is localised on a single O (one with 2 Ca and 2 Hf neighbours). Its energy is taken from the orbital that it empties, in the distorted cell with that orbital filled, since r²SCAN would spread it out, and moves with the valence-band top from r²SCAN to HSE06.", "At a charge of −1, it has 7 O at 2.29 to 2.90 Å, where Ca had 7 O at 2.35 to 2.86 Å. At a charge of +1, it has 6 O at 2.00 to 2.48 Å, where Ca had 7 O at 2.35 to 2.86 Å (of which 1 O is now 3.37 Å away), and lies 0.4 Å off the site, and one O atom has moved 1.2 Å off its site, and two O have formed a bond of 1.53 Å. At a charge of 0 the defect has the localised hole. 73% of its orbital is on one O. The O's 2 bonds to Hf, of 2.09 Å, lengthen by 0.13 Å, and its 2 bonds to Ca, of 2.32 to 2.74 Å, lengthen by 0.09 Å. Farther out, one Li at 2.65 Å moves most, by 0.58 Å outwards.", "These energies put the crystal 3 meV per atom above its competing phases of other formulas, which is within the functional's error, so it is taken as level with them, which narrows the chemical potentials' range or fixes them.", "At a charge of 0 the defect can capture an electron from the conduction-band bottom, which frees 4.50 eV. The atoms then move, by 3.5 amu^½ Å in mass-weighted distance, and give 1.22 eV to phonons, so the emission peaks at 3.27 eV. Of that relaxation, 0.38 eV is the correction for the cell's size, mostly for the ions' polarisation beyond it. The motion and its forces are only those within the cell. By the forces that set off that motion, the phonons' mean energy is 49 meV, and so the Huang–Rhys factor is 25. That makes the band 0.58 eV wide at half its height in the cold, and 0.67 eV at 300 K. The two states' parabolas cross 2.2 eV up, which is the classical barrier to capture without light. Any error in HSE06's gap passes into these energies. Stiff modes rule the phonons' mean energy, so the Huang–Rhys factor is a lower bound. In our tests in GaN, this method's emission peaks were 0.15 to 0.9 eV too low.", "By this method a hole also traps itself in the perfect crystal, by 0.45 eV, so no more than the rest of its depth binds it to the defect.", "These numbers aren't settled, and are only for information. Counted from the valence-band top, the runs put the level (+1/0) at 0.34 eV.", "O₂ is taken as no richer than at 1000 K and 1 bar, and all else is at 0 K. With the Fermi level less than 2.54 eV below the conduction-band bottom its energy is below zero, so it would form until it had pushed the Fermi level back.", "The remaining notes are on the crystal's structure and ground state.", "Learned potentials relaxed some other structures of this formula and put them higher, and DFT didn't calculate them, so one may still be lower."]}, "run_times": {"this_property": ["Our DFT code, r²SCAN single point (14 atoms, 60 k-points): 6 s on 4 vCPUs (AMD EPYC).", "Our DFT code, HSE06 single point with band energies (14 atoms, 30 k-points, bands at 2 k-points): 39 s on 16 vCPUs (AMD EPYC).", "Our DFT code, r²SCAN single point with band energies (14 atoms, 135 k-points, bands at 4 k-points): 11 s on 4 vCPUs (AMD EPYC).", "Our DFT code, r²SCAN DFPT Γ-point phonons, permittivity and Born charges with their ground state (14 atoms, 60 k-points, further k-points of its own for the field's response): 1.9 min on 4 vCPUs (Intel Xeon 6975P-C).", "pydefect, finite-size charge corrections, 19 runs: 2 to 3 s each on 4 vCPUs, summing to 45 s.", "Its runs, timed or not, include those on the perfect crystal, and any on an element, but not those behind its hull of competing phases."]}}